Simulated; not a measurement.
{"formula": "Ta5Mo4Pt", "space_group": "P4/mmm", "property": "electric field gradients and quadrupole couplings", "method": {"name": "r²SCAN", "program": "dft", "known_error": "These runs use's own PAW data, which differ from the ground state's."}, "notes": ["The gradients are for atoms at rest. Vzz is the tensor's principal value of largest size. A coupling is the size of eQVzz/h, for the isotope's tabulated quadrupole moment Q (Stone, IAEA, INDC(NDS)-0833, 2021). A site's number counts its element's sites in the structure's order.", "Spin–orbit coupling is left out, which can move the gradients at and beside Ta and Pt. In our tests it moved some heavy elements' by next to nothing, and Bi's in Bi₂Se₃ by over half.", "We haven't compared a gradient at Pt with measurement, so the known error doesn't cover it."], "caution": "Some of these results are doubtful; see the notes after them.", "values": {"sites": {"Ta1": {"Vzz_1e21_V_per_m2": null}, "Ta2": {"Vzz_1e21_V_per_m2": -3.43, "asymmetry": 0.0, "isotope": "181Ta", "quadrupole_coupling_size_MHz": 263, "highest_NQR_line_MHz": 56.3}, "Ta3": {"Vzz_1e21_V_per_m2": 9.28, "asymmetry": 0.0, "isotope": "181Ta", "quadrupole_coupling_size_MHz": 711, "highest_NQR_line_MHz": 152}, "Mo1": {"Vzz_1e21_V_per_m2": -0.54, "asymmetry": 0.0, "isotope": "95Mo", "quadrupole_coupling_size_MHz": 0.288, "highest_NQR_line_MHz": 0.087}, "Mo2": {"Vzz_1e21_V_per_m2": 4.1, "asymmetry": 0.0, "isotope": "95Mo", "quadrupole_coupling_size_MHz": 2.18, "highest_NQR_line_MHz": 0.655}, "Pt": {"Vzz_1e21_V_per_m2": -19.5, "asymmetry": 0.0, "Vzz_axis": "along c (towards a neighbouring Mo)"}}}, "structure": {"cell": {"a": 3.241, "c": 15.893}, "sites": [["Ta", "1a", 0, 0, 0], ["Ta", "2g", 0, 0, 0.2011], ["Ta", "2g", 0, 0, 0.397], ["Mo", "2h", 0.5, 0.5, 0.1006], ["Mo", "2h", 0.5, 0.5, 0.3037], ["Pt", "1d", 0.5, 0.5, 0.5]], "relaxed_in": "r²SCAN", "starting_structure": "a calculated one from the Alexandria database"}, "ground_state": {"method": "r²SCAN", "program": "dft", "energy_above_hull_meV_per_atom": 44, "magnetic_order": "none"}, "notes_on_the_results": {"notes": ["In 10²¹ V/m², Vzz comes out as −0.33 (asymmetry 0.00) at Ta1. That isn't given as a value, since it changes much with the k-points.", "By Löwdin's projections in the DFT code, Pt's d orbitals hold 8.84 electrons, and dxy + dx²−y² − (dxz + dyz)/2 − dz² is +0.09, with z along the axis of Vzz. These counts move charge from anions to cations, so they compare only between sites with like neighbours, and to about 0.03 electron. A positive imbalance makes Vzz more positive, but uneven p orbitals, which aren't counted, often outweigh it.", "The gradient at Pt is what is left of large parts that cancel.", "At Ta2, Ta3, Mo1 and Mo2, a coarser mesh of k-points may change the gradient by up to a quarter, or by 0.04 × 10²¹ V/m² where it is small."]}, "run_times": {"this_property": ["r²SCAN single point with electric field gradients (10 atoms, 2,400 k-points): 82 s on 4 vCPUs (Intel Xeon).", "r²SCAN single point with electric field gradients on a coarser k-mesh as a check (10 atoms, 1,176 k-points): 40 s on 4 vCPUs (Intel Xeon).", "r²SCAN single point (10 atoms, 512 k-points): 25 s on 4 vCPUs (AMD EPYC).", "Together these used 9.8 vCPU-minutes."]}}